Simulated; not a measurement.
{"formula": "BeTe", "space_group": "P6_3mc", "property": "point defect", "of": {"defect": "Te vacancy"}, "method": {"name": "r²SCAN supercell at one k-point, searched from several starting structures in PBEsol, corrected for its size, and set against HSE06's band edges", "program": "VASP 6.6.1, with our DFT code for the band edges and the permittivity, and pydefect 0.10.1 for the correction", "known_error": "Seven anion vacancies' levels were 0.6 eV from measured ones on average; formation energies were 0.5 eV off for Schottky and Frenkel pairs, nearly all in halides, and a like calculation of neutral oxygen vacancies was 0.8 eV off."}, "notes": ["Charges from +2 to −4 were calculated, in a supercell of 48 atoms whose images lie 10.3 Å apart. There, at one mean-value k-point, away from Γ, VASP relaxed 23 defect structures with PBEsol, and then, with r²SCAN, the best at each charge that the defect held. A relaxation stops, often at its first step in the second functional, once it is predicted to gain under 4 meV more in the first or 8 meV in the second, and that gain is counted. One that runs out of steps may have up to 50 meV left. The size correction (after Kumagai and Oba) uses a static permittivity of 7.9 to 8.3 by axis.", "The remaining notes are on the crystal's structure and ground state.", "The gap in r²SCAN is typically 20 to 30% too narrow, by our tests.", "With spin–orbit coupling a gap in r²SCAN is usually too narrow, so it needn't be nearer the real one than the gap without."], "caution": "Some of these results are doubtful; see the notes after them.", "values": {"host_band_gap_eV": 2.92, "stable_charges": [2, 1, 0, -2], "further_charges_may_be_stable": true, "transition_levels": [{"charges": "+2/+1", "above_valence_band_eV": 1.09, "below_conduction_band_eV": 1.83}, {"charges": "+1/0", "above_valence_band_eV": 1.26, "below_conduction_band_eV": 1.66}, {"charges": "0/-2", "above_valence_band_eV": 1.99, "below_conduction_band_eV": 0.93}], "formation_energy_with_fermi_level_at_valence_band_top_eV": {"+2": 1.54, "+1": 2.63, "0": 3.9, "-1": 5.91, "-2": 7.87}, "formation_energy_with_fermi_level_in_mid_gap_eV": 3.9, "growth_for_these_energies": {"favours_the_defect": "most", "chemical_potentials_from_elements_at_0_K_eV": {"Te": -0.92}, "in_equilibrium_with": ["elemental Be"]}, "opposite_growth": {"chemical_potentials_from_elements_at_0_K_eV": {"Te": 0.0}, "in_equilibrium_with": ["elemental Te"], "adds_to_formation_energy_eV": 0.92}, "unpaired_electrons": {"+2": 0, "+1": 1, "0": 0, "-2": 0}, "capture_of_a_carrier": {"charge_before": 1, "captures": "electron", "zero_phonon_line_eV": 1.66, "relaxation_energy_eV": 0.49, "mean_phonon_energy_meV": 25, "huang_rhys_factor": 19.1, "classical_barrier_to_nonradiative_capture_eV": 0.7, "emission_peak_if_radiative_eV": 1.17, "emission_width_at_300_K_eV": 0.39}}, "structure": {"cell": {"a": 3.987, "c": 6.582}, "sites": [["Be", "2b", "1/3", "2/3", 0], ["Te", "2b", "1/3", "2/3", 0.3736]], "relaxed_in": "r²SCAN", "starting_structure": "a calculated one from the Materials Project"}, "ground_state": {"method": "r²SCAN", "program": "our DFT code", "energy_above_hull_meV_per_atom": 6, "magnetic_order": "none"}, "notes_on_the_results": {"notes": ["Aligned by the mean electrostatic potential, HSE06's valence-band top lies 0.28 eV below r²SCAN's, and its conduction-band bottom 0.07 eV above r²SCAN's, whose gap is 2.57 eV with the supercell's settings. These values leave out spin–orbit coupling, which narrows the ground state's gap by 0.29 eV. Unless it is said below, a deep level stays put while those edges move, so its depth changes by that edge's shift.", "The level (0/−2) takes more than one electron at once, but there the charge −1 lies 0.02 eV higher, so near that a negative U isn't shown.", "At a charge of +2, its 4 nearest Be (at first 2.45 Å away) move about 0.55 Å outwards. At a charge of +1, with one unpaired electron and 67% of the atoms' spin on four Be, its 4 nearest Be (at first 2.45 Å away) move about 0.25 Å outwards. At a charge of 0, its 4 nearest Be (at first 2.45 Å away) move about 0.15 Å inwards. At a charge of −2, one Be atom nearby moves 2.8 Å, into the empty site, and then has 3 Be at 2.04 to 2.39 Å. At a charge of −3, with one unpaired electron and 77% of the atoms' spin on three Be, one Be atom nearby moves 2.8 Å, into the empty site, and then has 3 Be at 2.08 to 2.17 Å.", "At a charge of +1 the defect can capture an electron from the conduction-band bottom, which frees 1.66 eV. The atoms then move, by 3.2 amu^½ Å in mass-weighted distance, and give 0.49 eV to phonons, so the emission peaks at 1.17 eV. Of that relaxation, 0.04 eV is the correction for the cell's size, mostly for the ions' polarisation beyond it. The motion and its forces are only those within the cell. By the forces that set off that motion, the phonons' mean energy is 25 meV, and so the Huang–Rhys factor is 19. That makes the band 0.26 eV wide at half its height in the cold, and 0.39 eV at 300 K. The two states' parabolas cross 0.70 eV up, which is the classical barrier to capture without light. Any error in HSE06's gap passes into these energies. Stiff modes rule the phonons' mean energy, so the Huang–Rhys factor is a lower bound. In our tests in GaN, this method's emission peaks were 0.15 to 0.9 eV too low.", "At a charge of −3 the defect has more electrons than its kind usually holds. The extra electrons may be trapped on the host's atoms beside it, and no run shows whether they would be lower if trapped far away.", "A charge more negative than −2 would be unusual for this defect, and isn't counted. Whether a charge more negative than −2 is stable isn't known, since that turns on an energy that this method can't give.", "These numbers aren't settled, and are only for information. With the Fermi level at the valence-band top, the formation energy came out at 10.34 eV at a charge of −3 and 14.08 eV at −4. Counted from the valence-band top, the runs put the level (−2/−3) at 2.47 eV.", "The charge +1 is stable by only 0.08 eV, which is within this method's error, so it may not be stable at all. At a charge of −2 and −3 it has in effect become Be on Te's site beside a vacancy of Be. No barrier to that change was calculated, so a plain vacancy may persist, with other levels. Only the nearest neighbours are listed, so longer bonds may be left out. HSE06 often makes so wide a gap too narrow, by a few tenths of an eV or, in the widest, by over 2 eV, so levels may lie further from one edge or both than is given, and one just inside the true gap may be missed. The edges' error also passes into the formation energies of charged states, and of those with a shallow or localised carrier.", "The remaining notes are on the crystal's structure and ground state.", "The crystal lies 6 meV per atom above another structure of this formula, one from the Materials Project in space group F-43m."]}, "run_times": {"this_property": ["Our DFT code, r²SCAN single point (4 atoms, 144 k-points): 3 s on 4 vCPUs (AMD EPYC).", "Our DFT code, HSE06 single point (4 atoms, 144 k-points): 9 s on 16 vCPUs (AMD EPYC).", "Our DFT code, r²SCAN single point with band energies (4 atoms, 320 k-points, bands at 4 k-points): 8 s on 4 vCPUs (AMD EPYC).", "Our DFT code, r²SCAN DFPT Γ-point phonons, permittivity and Born charges with their ground state (4 atoms, 144 k-points, 600-point k-mesh for the density and further k-points of its own for the field's response): 31 s on 4 vCPUs (AMD EPYC).", "pydefect, finite-size charge corrections, 25 runs: 2 to 3 s each on 4 vCPUs, summing to 52 s.", "Its runs, timed or not, include those on the perfect crystal, and any on an element, but not those behind its hull of competing phases."]}}